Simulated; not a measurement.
{"material": "amorphous SiO₂/largely crystalline HfO₂ with an oxide layer of 75% La and 25% Mg", "family": "dipole layers between amorphous silica and largely crystalline hafnia", "design": {"dopant": "La", "codopant": "Mg", "share": 25}, "added_cations_1e14_per_cm2": {"La": 5.44, "Mg": 1.81}, "method": "Learned potentials made this structure. NEP89 quenched the two films, and PET-MAD relaxed them, and then, with every mass set to 25 u, melted the middle of the stack at 5000 K, held it at 3200 K for 4.5 ps, cooled it to 1400 K in 9 ps and then to 100 K, and relaxed it. r²SCAN at 500 eV (PAW, Γ point, dipole correction) then relaxed it for up to 12 steps, towards 0.12 eV/Å. Atoms tagged 0 stayed where the potentials put them, and those tagged 2 moved as one body. The undoped stacks' and crystalline oxides' values were calculated beforehand in the DFT code, with the same PAW files. A threshold shift is the vacuum step of a blank, which is the same stack with a layer of HfO₂, less this stack's.", "check_against_measurements": "This method missed its check: for six elements, differences between mean shifts were 0.32 V off, where 0.25 was allowed and predicting no change gives 0.44. That supports a large change's direction, and not its size. The other quantities are unchecked.", "limits": "There is no silicon channel, gate metal or fixed charge, and the layer was put at the interface by hand. The potentials have no explicit long-range electrostatics. PET-MAD's energies favour large dipoles more than r²SCAN's do, so it probably exaggerates differences between layers. The slab's free faces can set its gap. The melt's height is fixed by an assumed volume for each oxide, which the added thickness mostly repeats.", "note": "This is one small glass. Its step scatters from glass to glass by 0.6 to 1.2 V, depending on the layer, so only the mean of many is a prediction. A state's shares are as the DFT code divides it among the atoms, and another division would give other shares.", "zero_of_the_shifts": "The blank only adds HfO₂ to HfO₂, which should shift nothing, yet its vacuum step lies 0.26 ± 0.05 V from that of the stack with no layer, for an unknown cause. So the zero of these shifts is unsure by about that much, and those from the blank were mostly more negative than the measured ones.", "threshold_shift_of_all_cells_V": {"mean": -0.544, "standard_error": 0.069, "cells": 126, "mean_from_the_stack_with_no_layer": -0.279}, "r2SCAN": {"vacuum_step_hafnia_less_silica_eV": -1.892, "slab_gap_eV": 4.023, "highest_filled_state_shares": {"Si": 0.02, "O": 0.94, "Hf": 0.01, "La": 0.03, "Mg": 0.01}, "lowest_empty_state_shares": {"Si": 0.0, "O": 0.4, "Hf": 0.6, "La": 0.0, "Mg": 0.0}, "threshold_shift_V": 0.04, "largest_force_left_eV_per_angstrom": 0.296, "dopants": {"La": {"effective_coordination_number": 4.91, "oxygen_bond_angstrom": 2.413, "share_of_its_oxygens_on_Si": 0.5, "share_of_its_oxygens_on_Hf": 0.46}, "Mg": {"effective_coordination_number": 4.43, "oxygen_bond_angstrom": 2.032, "share_of_its_oxygens_on_Si": 0.11, "share_of_its_oxygens_on_Hf": 0.78}}, "Si_O_Si_bridges": 43, "oxygens_on_one_Si": 11, "O_O_bonds": 0}, "structure_from_the_learned_potentials": {"cell_angstrom": [10.5, 10.5, 29.0], "elements": "Si Si Si O O O O O Si O O O O O O O O O Si O Si O O O Si O O O O O Si O Si O O Si Si O Si Si Si O O O Si O O O Si O O Si O Si Si O O O O O O O O Si O O O Si Si O Si Si Hf O O Hf Hf O Hf O O O O O O Hf O Hf O Hf Hf O O Hf Hf O O O O Hf O O Hf O O O O Hf Hf Hf O Hf O O O O O Hf O O O O O Hf O Hf Hf O Hf O O O Hf O Hf O O O O O Hf O O O O O O O La La Mg Mg O O La O O O La La O O La", "tags": "1010001100100101101101001010101101011000111101100110110100011001010110001221222122211212222212121222111211211122111121211121212211112222212111211111111111111111111", "positions_angstrom": [[9.538, 7.016, 14.705], [5.356, 6.507, 5.784], [5.396, 1.442, 9.228], [4.18, 5.397, 5.623], [1.628, 4.806, 5.551], [1.114, 8.47, 7.718], [5.289, 2.711, 10.313], [3.905, 3.418, 12.402], [8.049, 5.33, 5.995], [6.78, 2.412, 8.448], [10.294, 10.468, 15.139], [6.089, 2.103, 5.931], [2.906, 4.525, 7.847], [4.898, 0.451, 13.959], [0.042, 10.028, 5.919], [1.764, 9.025, 14.274], [9.749, 8.297, 13.679], [6.75, 5.894, 5.19], [2.966, 5.569, 9.083], [6.649, 0.345, 9.743], [1.043, 8.726, 6.125], [5.479, 8.247, 9.667], [2.514, 9.02, 5.566], [9.442, 9.755, 8.252], [0.483, 1.783, 9.443], [4.476, 9.098, 7.47], [4.136, 7.925, 13.713], [7.927, 3.803, 6.504], [2.688, 9.327, 11.868], [8.487, 1.21, 6.701], [0.527, 4.67, 10.341], [1.57, 0.861, 10.266], [0.017, 8.71, 8.875], [0.668, 4.651, 11.981], [3.513, 2.834, 5.91], [1.389, 10.077, 11.211], [0.231, 9.575, 13.877], [0.571, 7.324, 5.465], [4.574, 1.642, 6.283], [4.758, 7.742, 8.304], [5.538, 9.749, 10.341], [9.553, 1.68, 10.146], [4.354, 0.294, 10.068], [5.843, 9.376, 11.884], [0.358, 5.767, 5.904], [1.034, 3.292, 9.681], [0.665, 8.977, 10.298], [5.62, 6.753, 7.366], [9.351, 6.058, 8.43], [1.547, 5.803, 9.825], [9.482, 4.967, 9.727], [4.083, 9.208, 5.889], [4.033, 5.057, 10.188], [1.301, 5.511, 13.261], [9.804, 0.37, 7.123], [9.564, 7.441, 9.181], [4.896, 7.964, 5.164], [0.142, 5.61, 7.525], [4.504, 1.344, 7.888], [0.429, 10.42, 12.503], [2.395, 4.832, 14.264], [0.369, 1.413, 7.827], [4.37, 0.25, 5.465], [4.798, 4.02, 11.216], [9.456, 5.36, 5.169], [1.926, 6.895, 12.656], [3.315, 7.041, 8.47], [2.69, 8.251, 13.107], [6.225, 10.43, 13.127], [8.207, 6.273, 7.316], [3.06, 4.377, 6.223], [7.349, 2.369, 6.912], [3.62, 5.431, 15.9], [9.901, 5.178, 23.779], [6.404, 7.985, 23.835], [8.273, 10.247, 19.692], [1.155, 9.136, 23.404], [9.903, 10.428, 23.78], [8.152, 3.886, 23.408], [6.55, 2.365, 16.418], [1.153, 7.666, 22.013], [1.151, 5.142, 21.821], [2.902, 5.179, 23.775], [3.399, 3.442, 16.461], [6.801, 4.094, 18.719], [2.903, 1.303, 22.305], [2.834, 0.805, 16.164], [8.155, 9.135, 23.408], [6.4, 2.736, 23.836], [6.402, 1.299, 22.31], [1.152, 3.886, 23.403], [8.15, 2.415, 22.022], [6.325, 6.219, 20.187], [2.904, 6.553, 22.305], [8.116, 5.314, 19.715], [4.661, 10.392, 21.823], [3.017, 7.306, 16.326], [2.904, 7.989, 23.831], [4.658, 5.143, 21.823], [4.653, 3.886, 23.406], [2.875, 0.981, 19.991], [2.923, 5.983, 20.092], [1.201, 10.156, 19.71], [8.153, 7.666, 22.019], [9.984, 1.095, 20.18], [8.184, 1.301, 18.297], [8.152, 5.139, 21.825], [2.849, 7.446, 18.398], [9.932, 7.704, 18.214], [2.944, 2.016, 17.939], [4.655, 7.667, 22.017], [9.901, 1.3, 22.308], [0.983, 0.968, 18.007], [1.496, 3.364, 18.709], [4.26, 5.766, 17.903], [8.13, 6.497, 18.082], [8.152, 10.39, 21.826], [6.202, 2.138, 18.391], [6.402, 5.176, 23.782], [9.646, 3.92, 19.677], [5.377, 5.465, 15.063], [6.567, 9.137, 19.768], [1.151, 10.392, 21.821], [10.022, 2.397, 18.418], [9.906, 7.988, 23.831], [4.668, 9.968, 19.71], [4.656, 9.136, 23.406], [1.151, 2.415, 22.014], [0.975, 5.008, 19.715], [9.371, 3.336, 16.825], [6.388, 1.127, 20.186], [9.874, 6.396, 20.136], [6.404, 6.55, 22.309], [4.653, 2.417, 22.016], [9.902, 6.551, 22.307], [6.403, 10.426, 23.784], [2.904, 10.429, 23.774], [1.064, 6.278, 18.215], [2.901, 2.739, 23.829], [2.83, 8.881, 19.977], [4.766, 4.982, 19.63], [1.274, 8.874, 17.927], [9.903, 2.738, 23.833], [9.995, 9.019, 19.896], [8.588, 9.232, 17.891], [4.586, 8.473, 18.261], [9.897, 7.5, 16.185], [7.088, 1.201, 12.639], [6.189, 6.843, 13.252], [7.717, 2.535, 10.916], [1.206, 10.233, 16.465], [6.661, 8.042, 18.137], [7.01, 9.374, 14.059], [0.024, 5.833, 14.193], [3.594, 2.36, 14.325], [4.419, 3.123, 19.041], [4.702, 0.727, 18.062], [6.136, 4.768, 11.792], [4.373, 9.345, 15.841], [7.943, 0.06, 15.963], [6.408, 9.086, 16.522], [8.045, 6.366, 14.58], [7.561, 4.506, 16.253]]}, "structure_after_r2SCAN": {"cell_angstrom": [10.5, 10.5, 29.0], "elements": "Si Si Si O O O O O Si O O O O O O O O O Si O Si O O O Si O O O O O Si O Si O O Si Si O Si Si Si O O O Si O O O Si O O Si O Si Si O O O O O O O O Si O O O Si Si O Si Si Hf O O Hf Hf O Hf O O O O O O Hf O Hf O Hf Hf O O Hf Hf O O O O Hf O O Hf O O O O Hf Hf Hf O Hf O O O O O Hf O O O O O Hf O Hf Hf O Hf O O O Hf O Hf O O O O O Hf O O O O O O O La La Mg Mg O O La O O O La La O O La", "tags": "1010001100100101101101001010101101011000111101100110110100011001010110001221222122211212222212121222111211211122111121211121212211112222212111211111111111111111111", "positions_angstrom": [[9.344, 7.017, 14.512], [5.356, 6.507, 5.784], [5.372, 1.456, 9.231], [4.18, 5.397, 5.623], [1.628, 4.806, 5.551], [1.114, 8.47, 7.718], [5.258, 2.758, 10.269], [3.911, 3.394, 12.414], [8.049, 5.33, 5.995], [6.78, 2.412, 8.448], [9.956, 10.412, 14.987], [6.089, 2.103, 5.931], [2.906, 4.525, 7.847], [5.14, 0.339, 14.146], [0.042, 10.028, 5.919], [1.542, 9.07, 14.204], [9.668, 8.211, 13.435], [6.75, 5.894, 5.19], [2.924, 5.578, 9.076], [6.594, 0.327, 9.709], [1.043, 8.726, 6.125], [5.434, 8.255, 9.683], [2.514, 9.02, 5.566], [9.442, 9.755, 8.252], [0.454, 1.832, 9.42], [4.476, 9.098, 7.47], [3.916, 7.927, 13.665], [7.927, 3.803, 6.504], [2.585, 9.41, 11.876], [8.487, 1.21, 6.701], [0.475, 4.686, 10.287], [1.531, 0.937, 10.27], [0.017, 8.71, 8.875], [0.522, 4.668, 11.916], [3.513, 2.834, 5.91], [1.302, 10.151, 11.191], [-0.003, 9.568, 13.732], [0.571, 7.324, 5.465], [4.574, 1.642, 6.283], [4.758, 7.742, 8.304], [5.462, 9.776, 10.318], [9.518, 1.755, 10.108], [4.293, 0.342, 10.069], [5.701, 9.428, 11.876], [0.358, 5.767, 5.904], [1.018, 3.339, 9.61], [0.654, 9.015, 10.281], [5.62, 6.753, 7.366], [9.351, 6.058, 8.43], [1.492, 5.83, 9.79], [9.418, 4.954, 9.694], [4.083, 9.208, 5.889], [3.937, 5.06, 10.229], [1.121, 5.556, 13.173], [9.804, 0.37, 7.123], [9.572, 7.434, 9.187], [4.896, 7.964, 5.164], [0.142, 5.61, 7.525], [4.504, 1.344, 7.888], [0.246, 10.462, 12.406], [2.26, 4.916, 14.108], [0.369, 1.413, 7.827], [4.37, 0.25, 5.465], [4.742, 4.019, 11.212], [9.456, 5.36, 5.169], [1.69, 6.962, 12.554], [3.315, 7.041, 8.47], [2.48, 8.28, 13.048], [6.298, 10.461, 13.026], [8.207, 6.273, 7.316], [3.06, 4.377, 6.223], [7.349, 2.369, 6.912], [3.34, 5.472, 15.742], [9.536, 5.172, 23.574], [6.039, 7.979, 23.629], [7.876, 10.255, 19.494], [0.789, 9.13, 23.198], [9.538, 10.422, 23.575], [7.786, 3.88, 23.203], [6.016, 2.53, 16.176], [0.788, 7.66, 21.808], [0.786, 5.136, 21.616], [2.536, 5.173, 23.57], [3.079, 3.543, 16.382], [6.439, 4.094, 18.579], [2.538, 1.297, 22.1], [2.572, 0.895, 16.004], [7.789, 9.129, 23.203], [6.034, 2.73, 23.63], [6.036, 1.293, 22.105], [0.787, 3.88, 23.198], [7.785, 2.409, 21.816], [5.985, 6.236, 19.997], [2.538, 6.546, 22.1], [7.77, 5.316, 19.522], [4.296, 10.386, 21.617], [2.654, 7.294, 16.18], [2.538, 7.983, 23.625], [4.293, 5.137, 21.618], [4.288, 3.88, 23.2], [2.521, 0.994, 19.787], [2.56, 5.973, 19.895], [0.84, 10.171, 19.494], [7.788, 7.659, 21.814], [9.598, 1.104, 19.974], [7.798, 1.28, 18.055], [7.786, 5.133, 21.62], [2.496, 7.444, 18.23], [9.592, 7.713, 18.02], [2.589, 2.07, 17.742], [4.29, 7.661, 21.812], [9.535, 1.294, 22.103], [0.621, 0.988, 17.799], [1.117, 3.378, 18.51], [3.983, 5.837, 17.762], [7.81, 6.448, 17.862], [7.787, 10.384, 21.62], [5.86, 2.17, 18.167], [6.037, 5.17, 23.577], [9.288, 3.928, 19.478], [5.13, 5.349, 14.931], [6.179, 9.138, 19.562], [0.786, 10.386, 21.616], [9.656, 2.405, 18.217], [9.54, 7.982, 23.626], [4.306, 10.002, 19.509], [4.291, 9.13, 23.201], [0.785, 2.409, 21.809], [0.615, 5.013, 19.513], [8.999, 3.324, 16.638], [6.04, 1.141, 19.983], [9.514, 6.411, 19.938], [6.039, 6.544, 22.104], [4.288, 2.411, 21.81], [9.537, 6.545, 22.102], [6.038, 10.42, 23.579], [2.539, 10.423, 23.568], [0.702, 6.292, 18.026], [2.535, 2.732, 23.624], [2.463, 8.892, 19.794], [4.439, 4.974, 19.442], [0.926, 8.903, 17.73], [9.538, 2.732, 23.627], [9.634, 9.04, 19.675], [8.117, 9.156, 17.752], [4.214, 8.536, 18.056], [9.548, 7.591, 15.992], [6.944, 1.348, 12.534], [5.993, 6.897, 13.12], [7.698, 2.68, 10.832], [0.926, 10.31, 16.244], [6.282, 7.993, 17.918], [7.315, 9.421, 13.721], [-0.146, 5.808, 14.145], [4.14, 2.475, 14.446], [4.077, 3.12, 18.871], [4.41, 0.729, 17.848], [6.073, 4.817, 11.742], [3.992, 9.344, 15.76], [7.618, -0.164, 15.794], [6.086, 8.647, 16.064], [7.86, 6.357, 14.349], [7.277, 4.64, 16.074]]}, "run_times": ["melt and quench of 2 cells with the learned potential PET-MAD, 64 runs (163 atoms): 2,056 to 5,463 s each on 4 vCPUs (AMD EPYC, Intel Xeon).", "r²SCAN relaxation, 126 runs (163 atoms): 130 to 1,142 s each on 16 vCPUs (AMD EPYC, Intel Xeon).", "HSE06 single point, 4 runs (163 atoms): 418 to 1,018 s each on 16 vCPUs (AMD EPYC, Intel Xeon)."]}